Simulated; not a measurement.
{"formula": "AgSbH2F8", "space_group": "P-1", "property": "refractive index and optical absorption", "method": {"name": "r²SCAN+rVV10 by independent particles, moved to HSE06's gap, without excitons, local fields, phonons or spin–orbit coupling", "program": "dft", "known_error": "In our tests on 54 crystals with direct gaps over 1.2 eV, it missed the refractive index measured below the gap by 3% on average, while Abbe numbers were about a quarter too high, and absorption near the edge was often only half the measured."}, "notes": ["Local fields would lower the index and the absorption most for light polarised perpendicular to its chains. If p, d or f levels of Sb form a band edge, spin–orbit coupling mixes them, which can brighten a weak or forbidden transition, though not one that parity forbids, and can shrink the spread between polarisations.", "The onsets rest on HSE06's gap, which is too narrow in such halides, and leave out excitons, which lower a real edge and so take back part of that error. In our tests on five, that gap lay from 1.5 eV under the measured edge of absorption to 0.3 above it.", "The remaining notes are on the crystal's structure and ground state.", "r²SCAN+rVV10 puts Cu's and Ag's filled d levels too high, so such a compound's gap is typically 1 to 2 eV too narrow, and can close."], "caution": "Some of these results are doubtful; see the notes after them.", "values": {"refractive_index_at_long_wavelengths": 1.46, "electronic_permittivity": 2.14, "refractive_index_at_589_nm": 1.47, "refractive_index_at_589_nm_by_polarisation": {"at 27° from a": 1.45, "at 30° from b": 1.47, "at 29° from c": 1.49}, "birefringence_at_long_wavelengths": 0.037, "birefringence_at_589_nm": 0.038, "abbe_number": 78, "onset_of_direct_absorption_at_1_per_μm_eV": 5.51, "onset_above_band_gap_eV": 1.02, "onset_of_direct_absorption_at_10_per_μm_eV": 8.0, "direct_absorption_at_589_nm_per_μm": 0, "efficiency_of_an_ideal_solar_cell_0.5_μm_thick_by_direct_absorption_percent": 0.0}, "structure": {"cell": {"a": 4.707, "b": 4.752, "c": 7.098, "alpha": 90.98, "beta": 94.48, "gamma": 108.4}, "sites": [["Ag", "1a", 0, 0, 0], ["Sb", "1b", 0, 0, 0.5], ["H", "2i", 0.3255, 0.5833, 0.8235], ["F", "2i", 0.2157, 0.2269, 0.3085], ["F", "2i", 0.2475, 0.7595, 0.5079], ["F", "2i", 0.2527, 0.2499, 0.7027], ["F", "2i", 0.335, 0.6992, 0.9348]], "relaxed_in": "r²SCAN+rVV10", "starting_structure": "a calculated one from the Alexandria database"}, "ground_state": {"method": "r²SCAN+rVV10", "program": "dft", "energy_above_hull_meV_per_atom": 40, "magnetic_order": "none"}, "notes_on_the_results": {"notes": ["Every transition is moved up by 1.60 eV, which makes the least direct gap 4.51 eV, as in HSE06. The band gap in HSE06 is 4.49 eV, and without phonons nothing is absorbed between the two.", "The transition across r²SCAN+rVV10's least direct gap, at Γ, is forbidden or nearly so: its Kane energy 2|p|²/m is under 0.01 eV. No transition at that point up to 3.0 eV higher has a mean Kane energy of 1 eV.", "Direct absorption that is under 1 per μm, but can still matter in a thick piece, begins at the least direct gap of 4.51 eV.", "Some polarisation reaches 1 per μm at 5.25 eV, and each has done so by 7.10 eV. But they don't all reach it at once until 7.68 eV.", "Up to 12 eV, the mean ε₂, smoothed by 0.1 eV, has peaks of 1.2 at 10.1 eV and 1.9 at 11.8 eV.", "Spin–orbit coupling, which is left out, narrows the least direct gap by 0.10 eV, and may move the onsets by as much."]}, "run_times": {"this_property": ["HSE06 single point with band energies (12 atoms, 64 k-points, bands at 1 k-point): 15 s on 16 vCPUs (Intel Xeon).", "r²SCAN+rVV10 single point with independent-particle optics (12 atoms, 120 k-points, 80 bands, k·p interpolation between the k-points): 23 s on 16 vCPUs (Intel Xeon).", "r²SCAN+rVV10 single point with independent-particle optics (12 atoms, 120 k-points, 1 k-point for the optics, 19 empty bands): 16 s on 16 vCPUs (Intel Xeon).", "Together these used 14 vCPU-minutes."]}}